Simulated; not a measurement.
{"formula": "C8H8Cu3Na2O16", "space_group": "P-1", "property": "Bader charges", "method": {"name": "r²SCAN+U+rVV10 (U = 3 eV on Cu), with Bader's analysis of the density", "program": "our DFT code", "known_error": "In our tests on over 100 crystals, our DFT code's and VASP's mean charges of an element differed by 0.01 e in the median, and by about 0.3 e at most, in perchlorates, where our DFT code's match a calculation with all the electrons."}, "notes": ["Sites are numbered by element in the order of the structure's list, and are given only where an element's atoms differ by 0.05 e or more.", "A Bader charge is not an oxidation state: in a salt it's usually smaller, and in an alloy it also counts how the atoms share the space.", "Our own script averages the atoms' charges, and gives any maximum of the density on a bond between two like atoms of a non-metal or metalloid to those atoms.", "The remaining notes are on the crystal's structure and ground state.", "In our tests on ten oxides and oxychlorides of divalent Cu, the gap in r²SCAN with a U missed measured ones by 0.4 eV on average, and was from 1.0 too narrow to 0.4 too wide.", "r²SCAN+U+rVV10 can choose the wrong magnetic order, or give one to a crystal that really has none."], "caution": "The crystal's structure or ground state is in some doubt; see the notes after the results.", "values": {"mean_charges_e": {"Na": 0.9, "Cu": 1.25, "H": 0.09, "C": 1.7, "O": -1.25}, "charges_of_unlike_sites_e": {"Cu1": 1.31, "Cu2": 1.22, "H1": 0.07, "H2": 0.14, "H3": 0.11, "H4": 0.06, "C1": 1.67, "C2": 1.7, "C3": 1.71, "C4": 1.74, "O1": -1.21, "O2": -1.22, "O3": -1.24, "O4": -1.23, "O5": -1.25, "O6": -1.23, "O7": -1.3, "O8": -1.3}, "mean_basin_volumes_Å3": {"Na": 8.2, "Cu": 9.3, "H": 6.9, "C": 6.4, "O": 15.5}}, "structure": {"cell": {"a": 7.543, "b": 7.492, "c": 8.66, "alpha": 112.27, "beta": 107.51, "gamma": 99.13}, "sites": [["Na", "2i", 0.4488, 0.2212, 0.4751], ["Cu", "1a", 0, 0, 0], ["Cu", "2i", 0.1156, 0.4635, 0.4184], ["H", "2i", 0.1713, 0.6836, 0.0494], ["H", "2i", 0.1821, 0.2313, 0.7534], ["H", "2i", 0.3605, 0.9809, 0.8512], ["H", "2i", 0.439, 0.4569, 0.1321], ["C", "2i", 0.1275, 0.3128, 0.6765], ["C", "2i", 0.2526, 0.8337, 0.7482], ["C", "2i", 0.265, 0.8287, 0.1695], ["C", "2i", 0.3237, 0.3732, 0.1557], ["O", "2i", -0.001, 0.3894, 0.7102], ["O", "2i", 0.0946, 0.7889, 0.7662], ["O", "2i", 0.1926, 0.2258, 0.016], ["O", "2i", 0.2007, 0.3214, 0.5651], ["O", "2i", 0.2077, 0.9842, 0.1866], ["O", "2i", 0.2979, 0.7273, 0.6235], ["O", "2i", 0.3381, 0.4354, 0.3165], ["O", "2i", 0.4192, 0.8371, 0.2801]], "relaxed_in": "r²SCAN+U+rVV10 (U = 3 eV on Cu)", "starting_structure": "a measured one from the Crystallography Open Database"}, "ground_state": {"method": "r²SCAN+U+rVV10", "program": "our DFT code", "energy_above_hull_meV_per_atom": 152, "magnetic_order": "ferrimagnetic", "kind_of_order_is_decided_in_this_method": false}, "notes_on_the_results": {"notes": ["The basins leave out 3% of the cell, where the density is under 0.001 electrons per bohr³.", "The remaining notes are on the crystal's structure and ground state.", "Its volume ends 6% smaller than in the measured structure from which it began.", "The lowest calculated mixture of competing phases rests on the fitted energy of Cu, with which that metal's compounds are usually off by 0.1 eV for each of its atoms, and seldom by over 0.3. Alloys and other metal-rich compounds of Cu are left out in r²SCAN+U+rVV10, and one of them might lower the mixture.", "The magnetic order is undecided, since the lowest states are too close to rank with confidence.", "The gap depends on the order: in r²SCAN+U+rVV10 and on the same k-points, another state, with opposed spins and no net moment, has a gap that is 0.10 eV wider."]}, "run_times": {"this_property": ["Our DFT code, r²SCAN+U+rVV10 single point with Bader charges (37 atoms, 120 k-points, spin-polarised): 3.0 min on 16 vCPUs (AMD EPYC)."]}}